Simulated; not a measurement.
{"step": "Co(EtCp)* + O* → Co* + cyclo[C(CH2CH3)(O)CHCHCHCH]*", "abbreviations": {"EtCp": "ethylcyclopentadienyl, C7H9"}, "face": "Co(0001)", "about": "Part of a network of reactions for the thermal atomic layer deposition of Co on itself. The slab was cut from the crystal at rev-vdW-DF2's lattice (a = 2.478, c = 4.003 Å), and is 6.0 Å thick, with its lowest 50% of atoms held. It's a magnet in rev-vdW-DF2, with up to 1.7 μB on an atom, and the learned potentials that proposed its structures take no spin. In rev-vdW-DF2's tests of this slab with Cl, CO and an adatom, a finer k-mesh than the energies' moved an energy of adsorption by up to 0.02 eV (1.2%), a wider cell (where the site was the same) by 0.01 eV (0.7%), and more held layers by 0.02 eV (0.9%), where the percentages are of those energies' mean size. r²SCAN+rVV10 makes the clean slab a stronger magnet than rev-vdW-DF2 does (1.80 μB an atom against 1.67), and can stand apart on it: counted from CH₄ and H₂, it puts a C atom 0.67 eV higher, against at most 0.13 on the pure metals without spin.", "method": "Plane-wave PAW DFT in our DFT code. rev-vdW-DF2 made the structures and vibrations, from starts that learned potentials proposed, and r²SCAN+rVV10, optB88-vdW and RPBE are single points on those structures. optB88-vdW is close kin to rev-vdW-DF2, so their agreement shows little, and RPBE has no dispersion, so it binds large fragments too weakly. A star marks what is adsorbed. Each fragment is alone in its cell on a clean face, where a film that grows is crowded and rough. Energies are electronic, with no zero-point energy unless they say so. The slab is Co64, with its lowest 32 atoms held, in a cell of 0.85 nm² by 25 Å, with a dipole correction. Its k-mesh is 2×2 shifted for structures and 3×3 shifted for energies, which are extrapolated from a Gaussian smearing of 0.2 eV. Each energy had a search for lower electronic states. rev-vdW-DF2's also tested for a magnet, and the other methods have spin only where it found one. Wavenumbers are with the slab held still, so by the reduced mass the stretch of a bond to one of its atoms is too low, by up to about half where that atom is much the lighter. Reactants and products are each at their lowest found, and apart, from runs that aren't among those timed here. Atoms count as bonded within 1.22 times the sum of their covalent radii plus 0.1 Å, and hollows of different stacking aren't told apart.", "search": "The learned potential PET-MAD began 64 scans, and refined the lowest, which it also tried at 24 other places. Another learned potential climbed from 32 copies of the lowest tops. DFT tried 2 of the lowest paths, and a lower one may exist. Moves between sites and conformers are taken to be faster than the step. One calculator jumped between all these structures, which is the likely cause of any warning on its trajectory's energy.", "known_errors": ["Against 15 barriers of small molecules on Ru, Rh, Ir and NiAl, derived from measurements (three are those of functionals that match molecular beams, one of them RPBE), the mean absolute error was 0.41 eV (46% of the mean size) in rev-vdW-DF2, 0.50 (55%) in r²SCAN+rVV10, 0.35 (39%) in optB88-vdW and 0.16 (18%) in RPBE. On average rev-vdW-DF2 put the 7 from the gas 0.56 eV (77%) too low, the 5 splittings on the surface 0.29 eV (31%) too low and the 3 recombinations 0.28 eV (22%) too high. In rev-vdW-DF2, 29 differences between them of over 0.2 eV (0.87 on average) were 58% off, and 86% had the right sign. So rev-vdW-DF2 missed our pass mark (0.2 eV and 25%, with differences under 50% off and 85% right in sign). RPBE met it. Trends between faces are barely tested. No measured case had a halogen, a precursor or a large ligand, or was on Mo or a silicide.", "In all 26 whole reactions that were checked against tabulated enthalpies (of metal halides, carbonyls and RuO₄), all four methods put the way from the gaseous precursor to the film too far uphill, by a mean 1.6 to 1.9 eV a molecule (47% to 57% of the mean size). Their spread doesn't show this error, and how it's shared among the steps is unknown.", "A random 162 steps were searched again on PET-MAD alone, about three times as hard and from another seed. In rev-vdW-DF2 its top was over 0.1 eV lower (about 14% of a typical barrier) in 24, and that much higher in 11. Only 10 of the lower ones were converged saddles that lead to the products, and those were at most 0.5 eV lower.", "As a test of the program alone, VASP made r²SCAN+rVV10 single points on the same structures for 1099 steps of smaller fragments without spin. Its barriers differed from our DFT code's by a mean 0.004 eV (0.6% of their mean size), and by at most 0.03."], "outcome": "The top is a saddle that was converged on DFT's forces, with a negative curvature along its mode. DFT relaxations from its two sides gave the structures before and after it. Those could stop at 0.05 eV/Å, so either may be a shelf and no true minimum.", "top_above_the_reactants_eV": {"r²SCAN+rVV10": 2.08, "optB88-vdW": 2.12, "RPBE": 2.72}, "reaction_energy_eV": {"rev-vdW-DF2": 1.25, "r²SCAN+rVV10": 0.85, "optB88-vdW": 1.43, "RPBE": 1.81, "range": "0.96 eV, 72% of their mean size (0.58 eV without RPBE)", "signs": "agree"}, "rates": {"about": "By transition-state theory, at kT/h over the highest in free energy of the top and the two sides, with no tunnelling, diffusion or count of equivalent paths. Where two fragments meet, a constant is per site, and is to be multiplied by both coverages. The adsorbate's atoms vibrate harmonically on a rigid slab, with imaginary modes and those under 50 cm⁻¹ raised to that, which understates the entropy of what is loosely bound.", "°C": [200, 300, 400], "forward": {"rev-vdW-DF2_zero_point_change_to_the_top_eV": -0.09, "rev-vdW-DF2_prefactor_over_the_top_at_300_°C_per_s": "1.3e+12", "log10_rate_constant_per_s": {"rev-vdW-DF2": [-8.3, -4.7, -2.2], "r²SCAN+rVV10": [-9.2, -5.4, -2.8], "optB88-vdW": [-9.6, -5.8, -3.1], "RPBE": [-15.9, -11.0, -7.5], "range": [7.6, 6.3, 5.3], "range_without_RPBE": [1.3, 1.1, 0.9]}}, "backward": {"rev-vdW-DF2_zero_point_change_to_the_top_eV": -0.04, "rev-vdW-DF2_prefactor_over_the_top_at_300_°C_per_s": "1.4e+13", "log10_rate_constant_per_s": {"rev-vdW-DF2": [5.4, 6.8, 7.8], "r²SCAN+rVV10": [0.3, 2.6, 4.2], "optB88-vdW": [6.1, 7.3, 8.3], "RPBE": [3.8, 5.5, 6.7], "range": [5.8, 4.7, 4.1], "range_without_RPBE": [5.8, 4.7, 4.1]}}}, "in_rev-vdW-DF2": {"apart": {"Co(EtCp)*": "Co to 3 Co", "O*": "O to 3 Co", "Co*": "Co to 3 Co", "cyclo[C(CH2CH3)(O)CHCHCHCH]*": "C to 1 Co (×5); O to 3 Co"}, "along_the_path": {"before": {"eV_against_the_top_on_the_structures_mesh": -1.33, "parting_Co1–C2_Å": 2.35, "forming_C9–O18_Å": 3.41, "bonded": "Co to 3 Co; C to 1 Co (×4); C to 2 Co; O to 3 Co"}, "top": {"eV_against_the_top_on_the_structures_mesh": 0.0, "parting_Co1–C2_Å": 4.86, "forming_C9–O18_Å": 1.91, "bonded": "Co to 3 Co; C to 1 Co (×4); O to 3 Co"}, "after": {"eV_against_the_top_on_the_structures_mesh": -0.38, "parting_Co1–C2_Å": 5.07, "forming_C9–O18_Å": 1.46, "bonded": "Co to 3 Co; C to 2 Co; C to 1 Co (×3); O to 3 Co"}}, "at_the_top": {"bonds_to_the_slab_Å": {"Co1–Co(s)": [2.18, 2.25, 2.31], "C10–Co(s)": [2.21], "C12–Co(s)": [2.0], "C14–Co(s)": [2.11], "C16–Co(s)": [2.07], "O18–Co(s)": [1.88, 1.94, 1.96]}, "own_bonds_Å": {"C2–C6": 1.53, "C6–C9": 1.51, "C9–C10": 1.49, "C10–C12": 1.47, "C12–C14": 1.48, "C9–C16": 1.47, "C14–C16": 1.45}, "bader_charge_e": -1.17, "bader_charges_e": {"Co1": 0.01, "C2": 0.03, "C6": 0.08, "C9": 0.12, "C10": -0.18, "C12": -0.14, "C14": -0.18, "C16": -0.12, "O18": -0.93}, "work_function_eV": {"clean": 5.21, "with_it": 3.79}, "d_band_centre_of_the_bonded_atoms_when_clean_eV": -1.39, "moment_of_the_cell_μB": {"clean": 106.89, "with_it": 107.35}, "largest_move_of_a_slab_atom_Å": 0.19, "wavenumbers_cm-1": "378i 73 82 91 109 118 135 172 216 230 237 263 319 343 354 430 451 546 565 646 715 754 761 765 790 863 876 934 948 974 1024 1035 1038 1108 1168 1216 1242 1246 1291 1319 1336 1361 1407 1444 1450 2883 2946 2965 3005 3015 3021 3026 3049 3070", "structure_Å": "Co1 0.00 0.00 1.66; C2 -0.19 4.34 3.84; H3 0.12 3.28 3.82; H4 0.33 4.86 3.03; H5 0.14 4.76 4.80; C6 -1.71 4.49 3.70; H7 -2.21 3.97 4.54; H8 -1.99 5.55 3.77; C9 -2.32 3.93 2.44; C10 -2.03 2.52 2.07; H11 -1.16 2.04 2.53; C12 -3.31 1.81 1.99; H13 -3.46 0.85 2.49; C14 -4.37 2.85 1.97; H15 -5.39 2.64 2.31; C16 -3.74 4.14 2.16; H17 -4.27 5.00 2.57; O18 -1.47 5.21 1.30; Co(s) -1.42 -0.57 0.01; Co(s) 1.21 -0.59 -0.06; Co(s) -0.10 1.61 0.01; Co(s) -2.59 1.62 0.13; Co(s) -3.98 3.81 0.13; Co(s) -2.63 5.92 0.00; Co(s) -1.33 3.69 0.07; Co(s) -0.12 5.89 0.09"}}, "doubts": ["Some of these results are doubtful; see the notes after them."], "notes_on_the_results": {"doubts": ["The top changes the cell's moment by +0.5 μB in rev-vdW-DF2, but by +2.9 in r²SCAN+rVV10, so their magnetic states may differ."]}, "run_times": ["a search for a fragment's poses with the learned potential PET-MAD (81 atoms): 795 s on 16 vCPUs (AMD EPYC).", "a search for a step's saddles with the learned potential PET-MAD (82 atoms): 5,170 s on 16 vCPUs (AMD EPYC).", "rev-vdW-DF2 search for a saddle and its ends in our DFT code, with the learned potential PET-MAD choosing the steps, 2 runs (82 atoms): 2,090 to 8,937 s each on 16 vCPUs (Intel Xeon).", "rev-vdW-DF2 relaxation of a slab in our DFT code (64 atoms): 82 s on 16 vCPUs (Intel Xeon).", "rev-vdW-DF2 single point on a slab in our DFT code, with a search for lower electronic states, 3 runs (64 to 82 atoms): 125 to 431 s each on 16 vCPUs (AMD EPYC, Intel Xeon).", "r²SCAN+rVV10 single point on a slab in our DFT code, with a search for lower electronic states, 2 runs (64 to 82 atoms): 301 to 866 s each on 16 vCPUs (AMD EPYC, Intel Xeon).", "optB88-vdW single point on a slab in our DFT code, with a search for lower electronic states, 2 runs (64 to 82 atoms): 136 to 357 s each on 16 vCPUs (AMD EPYC, Intel Xeon).", "RPBE single point on a slab in our DFT code, with a search for lower electronic states, 2 runs (64 to 82 atoms): 103 to 218 s each on 16 vCPUs (AMD EPYC).", "searches for saddles and their ends with a learned potential, and not DFT (82 atoms): 15 s on one shared H100.", "rev-vdW-DF2 force constants of an adsorbate by finite differences in our DFT code, 3 runs (82 atoms): 1,067 to 1,238 s each on 16 vCPUs (AMD EPYC, Intel Xeon)."]}